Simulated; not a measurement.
{"formula": "Ca6MgIn5", "space_group": "Cmmm", "property": "relaxed structure and formation energy", "method": {"name": "r²SCAN", "program": "dft", "known_error": "On alloys and other crystals with few anions or none in our tests, it missed measured formation enthalpies by 0.05 eV per atom and volumes by 1.5% on average. Its competing phases and elements may have used any of our builds. Put on one zero, their energies agreed within 0.13 meV per atom in nine of ten, but about one magnetic run in fifty ended in another state."}, "notes": ["A learned potential took the relaxation's first steps, and DFT finished it. No distortion of lower symmetry was looked for, except any that an order of spins or orbitals brings, so the crystal may be unstable against one.", "The hull is built from a list of measured and predicted phases of these elements, in the same method. Most of those were relaxed by a learned potential and then loosely by DFT, which in a few left the potential's cell as it was.", "The states at the Fermi level are averaged over about 0.1 eV.", "A label such as Ca1 counts that element's sites, in the structure's order.", "The formation energy is relative to fcc Ca, hcp Mg and tetragonal In.", "Our list of phases has no other structure of this formula, so none was compared."], "values": {"formation_energy_eV_per_atom": -0.512, "energy_above_hull_meV_per_atom": 4, "cohesive_energy_eV_per_atom": 2.7, "band_gap_eV": 0.0, "states_at_fermi_level_per_eV_per_atom": 0.46, "unenhanced_sommerfeld_coefficient_mJ_per_K2_per_mol_of_atoms": 1.09, "density_g_per_cm3": 4.07, "volume_Å3_per_atom": 28.54, "magnetic_order": "none", "dimensions_of_bonding": 3, "is_polar": false, "nearest_neighbours_Å": {"Ca–In": 3.25, "Ca–Mg": 3.36}, "neighbours": {"Ca1": "6 In (2 at 3.25 and 4 at 3.30 Å), 2 Mg at 3.36 Å and 6 Ca (1 at 3.70, 4 at 3.91 and 1 at 3.92 Å)", "Ca2": "7 In at 3.31 to 3.41 Å, 1 Mg at 3.38 Å and 6 Ca (3 at 3.80, 1 at 3.82 and 2 at 3.91 Å)", "Mg": "8 Ca (4 at 3.36 and 4 at 3.38 Å)", "In1": "8 Ca (4 at 3.30 and 4 at 3.38 Å)", "In2": "8 Ca (2 at 3.25, 4 at 3.33 and 2 at 3.41 Å)", "In3": "8 Ca (2 at 3.30, 2 at 3.31 and 4 at 3.33 Å)"}, "shortest_distances_of_other_pairs_Å": {"Mg–In": 3.77, "In–In": 3.81}, "lowest_mixture_of_other_formulas": [{"formula": "CaIn", "space_group": "I4/mmm", "share_of_atoms": 0.667, "formation_energy_eV_per_atom": -0.586, "structure_is_from": "the Materials Project"}, {"formula": "Ca2In", "space_group": "Pnma", "share_of_atoms": 0.167, "formation_energy_eV_per_atom": -0.468, "structure_is_from": "the Materials Project"}, {"formula": "Ca2Mg3In", "space_group": "P6_3/mmc", "share_of_atoms": 0.167, "formation_energy_eV_per_atom": -0.287, "structure_is_from": "our own calculations"}], "energy_above_that_mixture_meV_per_atom": 4}, "structure": {"cell": {"a": 5.466, "b": 16.451, "c": 7.618}, "sites": [["Ca", "4k", 0, 0, 0.2572], ["Ca", "8n", 0, 0.3302, 0.2495], ["Mg", "2b", 0.5, 0, 0], ["In", "2c", 0.5, 0, 0.5], ["In", "4i", 0, 0.1579, 0], ["In", "4j", 0, 0.1659, 0.5]], "relaxed_in": "r²SCAN", "before_relaxation": {"source": "a calculated one from the Alexandria database", "space_group": "Cmmm", "cell": {"a": 5.462, "b": 16.449, "c": 7.713}, "sites": [["Ca", "4k", 0, 0, 0.2564], ["Ca", "8n", 0, 0.3308, 0.2503], ["Mg", "2b", 0.5, 0, 0], ["In", "2c", 0.5, 0, 0.5], ["In", "4i", 0, 0.1598, 0], ["In", "4j", 0, 0.1664, 0.5]]}}, "notes_on_the_results": {"notes": ["The relaxed crystal is itself among the listed phases, one from Alexandria.", "No lower state came from starting with parallel or opposed spins."]}, "run_times": {"relaxation_and_ground_state": ["The learned potential PET-MAD, first guess at the structure, which DFT may not use (12 atoms): 14 s on 4 vCPUs (AMD EPYC).", "r²SCAN single point, 2 runs (12 atoms): 11 s (120 k-points, light settings) and 18 s (24 k-points, spin-polarised) on 4 vCPUs (AMD EPYC).", "r²SCAN single point, 8 runs (12 atoms): from 6 s to 18 s (both of those: 120 k-points, spin-polarised, light settings) on 16 vCPUs (AMD EPYC), summing to 87 s.", "r²SCAN relaxation, 2 runs (12 atoms): 8 s (144 k-points, 4 steps) and 20 s (270 k-points, 5 steps) on 16 vCPUs (AMD EPYC).", "r²SCAN single point with band energies (12 atoms, 144 k-points, bands at 116 k-points): 18 s on 16 vCPUs (AMD EPYC).", "Together these used 38 vCPU-minutes."]}}